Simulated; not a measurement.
{"formula": "Pd8Ga2Sn", "space_group": "Immm", "property": "electric field gradients and quadrupole couplings", "method": {"name": "r²SCAN", "program": "our DFT code", "known_error": "In our tests on 74 crystals, 83 quadrupole couplings of various elements lay typically 10% from the measured ones, and within 25% four times in five, though small ones can be far off."}, "notes": ["The gradients are for atoms at rest. Vzz is the tensor's principal value of largest size. A coupling is the size of eQVzz/h, for the isotope's tabulated quadrupole moment Q (Stone, IAEA, INDC(NDS)-0833, 2021). A site's number counts its element's sites in the structure's order.", "Spin–orbit coupling is left out, which can move the gradients at and beside Sn. In our tests it moved some heavy elements' by next to nothing, and Bi's in Bi₂Se₃ by over half."], "caution": "Some of these results are doubtful; see the notes after them.", "values": {"sites": {"Pd1": {"Vzz_1e21_V_per_m2": -2.68, "asymmetry": 0.12, "isotope": "105Pd", "quadrupole_coupling_size_MHz": 42.8, "highest_NQR_line_MHz": 12.8}, "Pd2": {"Vzz_1e21_V_per_m2": -5.02, "asymmetry": 0.13, "isotope": "105Pd", "quadrupole_coupling_size_MHz": 80.0, "highest_NQR_line_MHz": 23.9}, "Pd3": {"Vzz_1e21_V_per_m2": 2.74, "asymmetry": 0.9, "isotope": "105Pd", "quadrupole_coupling_size_MHz": 43.8, "highest_NQR_line_MHz": 11.8}, "Ga": {"Vzz_1e21_V_per_m2": 2.37, "asymmetry": 0.58, "Vzz_axis": "along c", "isotope": "69Ga", "quadrupole_coupling_size_MHz": 9.79, "highest_NQR_line_MHz": 5.17}, "Sn": {"Vzz_1e21_V_per_m2": -3.94, "asymmetry": 0.04}}}, "structure": {"cell": {"a": 4.067, "b": 6.927, "c": 12.133}, "sites": [["Pd", "4g", 0, 0.3031, 0], ["Pd", "4i", 0, 0, 0.1506], ["Pd", "8l", 0, 0.2229, 0.3361], ["Ga", "4j", 0.5, 0, 0.3161], ["Sn", "2b", 0, 0.5, 0.5]], "relaxed_in": "r²SCAN", "starting_structure": "a calculated one from the Alexandria database"}, "ground_state": {"method": "r²SCAN", "program": "our DFT code", "energy_above_hull_meV_per_atom": 34, "magnetic_order": "none"}, "notes_on_the_results": {"notes": ["By Löwdin's projections, Ga's p orbital along the axis of Vzz holds 0.70 electrons, and the two across it 0.75 each on average. These counts move charge from anions to cations, so they compare only between sites with like neighbours, and to about 0.03 electron. In our tests an imbalance of under 0.2 electron followed the gradient poorly.", "The gradient at Pd1, Pd2 and Pd3 is what is left of large parts that cancel. In our repeats of gradients over 0.3 × 10²¹ V/m² that passed our other checks, our DFT code's and VASP's sizes differed by over a quarter at 3 of 36 sites of Pd and 12 of 55 of Pt.", "At Pd1, Pd2, Pd3 and Sn, a coarser mesh of k-points may change the gradient by up to a quarter, or by 0.04 × 10²¹ V/m² where it is small.", "Where the asymmetry is near 1, Vzz's sign and axis say little."]}, "run_times": {"this_property": ["Our DFT code, r²SCAN single point with electric field gradients (11 atoms, 1,080 k-points): 27 s on 16 vCPUs (Intel Xeon).", "Our DFT code, r²SCAN single point with electric field gradients (11 atoms, 480 k-points): 55 s on 4 vCPUs (Intel Xeon).", "Our DFT code, r²SCAN single point (11 atoms, 480 k-points): 91 s on 4 vCPUs (Intel Xeon).", "Together these used 17 vCPU-minutes."]}}